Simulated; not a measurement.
{"formula": "Ti5Si3", "space_group": "P6_3/mcm", "property": "the elastic constants, and the bulk, shear and Young's moduli", "method": {"name": "small strains, starting from the crystal as relaxed in MS2", "program": "VASP 6.6.1", "run_in": "MS2", "as_run": ["VASP strained the relaxed crystal, in MS2."], "in_general": "The cell is strained slightly along each independent direction, its atoms are relaxed, and the elastic constants are read from the stresses, in the ground state's own method and magnetic order. The moduli are Hill's means for a dense polycrystal at 0 K. They say how a perfect crystal gives at first, and nothing of when it yields or breaks. Our DFT code, VASP or ABINIT gives the forces and stresses, and our own scripts fit the constants to them. Outside our DFT code they also relax the atoms, and they correct VASP's stress for its cutoff."}, "notes": ["VASP strained the relaxed crystal, in MS2."], "structure": {"cell": {"a": 7.436, "c": 5.101}, "sites": [["Ti", "4d", "1/3", "2/3", 0], ["Ti", "6g", 0.2492, 0, 0.25], ["Si", "6g", 0.6071, 0, 0.25]], "relaxed_in": "MS2", "starting_structure": "a measured one from the Crystallography Open Database"}, "values": {"bulk_modulus_in_GPa": 151, "shear_modulus_in_GPa": 104, "Young's_modulus_in_GPa": 255}, "notes_on_the_results": {"notes": ["Elastic constants in GPa (atoms relaxed under strains of about 2%, x along a and y in the plane of a and b): C₁₁ = 306, C₁₂ = 116, C₁₃ = 54.6, C₃₃ = 298, C₄₄ = 102.", "A polycrystal, by Hill's mean: bulk modulus 151 GPa, shear modulus 104 GPa, Young's modulus 255 GPa, Poisson's ratio 0.22."]}, "run_times": {"this_calculation": ["The learned potential PET-OMat, finite-difference Hessian to precondition DFT's relaxation, 4 runs (16 atoms): 11 to 12 s each on 4 vCPUs (Intel Xeon), summing to 46 s.", "VASP, MS2 relaxation in a fixed cell for the elastic constants, 2 runs (16 atoms, 704 k-points, 3 steps): 16 to 18 min each on 16 vCPUs (Intel Xeon).", "VASP, MS2 relaxation in a fixed cell for the elastic constants, 2 runs (16 atoms, 704 k-points, 3 steps): 31 to 44 min each on 32 vCPUs (AMD EPYC).", "Together these used 49 vCPU-hours."]}}